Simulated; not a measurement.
{"formula": "Ti(H2PO4)(PO4)", "space_group": "P2_1/c", "property": "electric field gradients and quadrupole couplings", "method": {"name": "r²SCAN+rVV10", "program": "dft", "known_error": "In our tests on 74 crystals, 83 quadrupole couplings of various elements lay typically 10% from the measured ones, and within 25% four times in five, though small ones can be far off."}, "notes": ["The gradients are for atoms at rest. Vzz is the tensor's principal value of largest size. A coupling is the size of eQVzz/h, for the isotope's tabulated quadrupole moment Q (Stone, IAEA, INDC(NDS)-0833, 2021). A site's number counts its element's sites in the structure's order.", "Our tests had no ²H. Where water or a CH₃, NH₃ or NH₄ group turns, a measured coupling is an average, and can be far smaller.", "The remaining notes are on the crystal's structure and ground state.", "In a wide-gap oxide of Ti, V, Nb, Ta, Mo or W, the gap in r²SCAN+rVV10 is typically 0 to 15% below the measured edge of absorption, by our tests."], "caution": "Some of these results are doubtful; see the notes after them.", "structure": {"cell": {"a": 5.148, "b": 6.302, "c": 18.375, "beta": 89.25}, "sites": [["Ti", "4e", 0.2386, 0.2245, 0.1679], ["H", "4e", 0.1649, 0.6928, 0.0571], ["H", "4e", 0.379, 0.1458, 0.4417], ["P", "4e", 0.2362, 0.6782, 0.9394], ["P", "4e", 0.2761, 0.7728, 0.7147], ["O", "4e", 0.0292, 0.2637, 0.5772], ["O", "4e", 0.0713, 0.7718, 0.7758], ["O", "4e", 0.2196, 0.0698, 0.4289], ["O", "4e", 0.2416, 0.5784, 0.6658], ["O", "4e", 0.2457, 0.5337, 0.1655], ["O", "4e", 0.304, 0.7216, 0.0218], ["O", "4e", 0.4527, 0.2714, 0.7519], ["O", "4e", 0.4582, 0.7256, 0.3973]], "relaxed_in": "r²SCAN+rVV10", "starting_structure": "a calculated one from the Materials Project"}, "values": {"sites": {"Ti": {"Vzz_1e21_V_per_m2": 1.53, "asymmetry": 0.81, "Vzz_axis": "at 73° to its shortest bond (to O)", "isotope": "49Ti", "quadrupole_coupling_size_MHz": 9.16, "highest_NQR_line_MHz": 1.83}, "H1": {"Vzz_1e21_V_per_m2": 3.74, "asymmetry": 0.08, "isotope": "2H", "quadrupole_coupling_size_MHz": 0.259, "highest_NQR_line_MHz": 0.199}, "H2": {"Vzz_1e21_V_per_m2": 3.45, "asymmetry": 0.09, "isotope": "2H", "quadrupole_coupling_size_MHz": 0.239, "highest_NQR_line_MHz": 0.184}, "P1": {"Vzz_1e21_V_per_m2": 3.26, "asymmetry": 0.97}, "P2": {"Vzz_1e21_V_per_m2": -0.75, "asymmetry": 0.9}, "O1": {"Vzz_1e21_V_per_m2": 8.99, "asymmetry": 0.22, "isotope": "17O", "quadrupole_coupling_size_MHz": 5.57, "highest_NQR_line_MHz": 1.65}, "O2": {"Vzz_1e21_V_per_m2": 9.61, "asymmetry": 0.05, "isotope": "17O", "quadrupole_coupling_size_MHz": 5.95, "highest_NQR_line_MHz": 1.78}, "O3": {"Vzz_1e21_V_per_m2": 12.5, "asymmetry": 0.85, "isotope": "17O", "quadrupole_coupling_size_MHz": 7.73, "highest_NQR_line_MHz": 2.09}, "O4": {"Vzz_1e21_V_per_m2": 8.98, "asymmetry": 0.16, "isotope": "17O", "quadrupole_coupling_size_MHz": 5.56, "highest_NQR_line_MHz": 1.66}, "O5": {"Vzz_1e21_V_per_m2": 9.18, "asymmetry": 0.17, "isotope": "17O", "quadrupole_coupling_size_MHz": 5.68, "highest_NQR_line_MHz": 1.7}, "O6": {"Vzz_1e21_V_per_m2": 12.6, "asymmetry": 0.88, "isotope": "17O", "quadrupole_coupling_size_MHz": 7.79, "highest_NQR_line_MHz": 2.1}, "O7": {"Vzz_1e21_V_per_m2": 9.43, "asymmetry": 0.07, "isotope": "17O", "quadrupole_coupling_size_MHz": 5.83, "highest_NQR_line_MHz": 1.75}, "O8": {"Vzz_1e21_V_per_m2": 9.54, "asymmetry": 0.06, "isotope": "17O", "quadrupole_coupling_size_MHz": 5.9, "highest_NQR_line_MHz": 1.77}}}, "ground_state": {"method": "r²SCAN+rVV10", "program": "dft", "energy_above_hull_meV_per_atom": 9, "magnetic_order": "none"}, "notes_on_the_results": {"notes": ["Where the asymmetry is near 1, Vzz's sign and axis say little."]}, "run_times": {"this_property": ["r²SCAN+rVV10 single point with electric field gradients (52 atoms, 70 k-points): 28 s on 16 vCPUs (AMD EPYC)."]}}